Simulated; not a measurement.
{"formula": "La6SiSb2Se3", "space_group": "C2/m", "property": "electric field gradients and quadrupole couplings", "method": {"name": "r²SCAN+rVV10", "program": "dft", "known_error": "In our tests on 74 crystals, 83 quadrupole couplings of various elements lay typically 10% from the measured ones, and within 25% four times in five, though small ones can be far off."}, "notes": ["The gradients are for atoms at rest. Vzz is the tensor's principal value of largest size. A coupling is the size of eQVzz/h, for the isotope's tabulated quadrupole moment Q (Stone, IAEA, INDC(NDS)-0833, 2021). A site's number counts its element's sites in the structure's order.", "Spin–orbit coupling is left out, which can move the gradients at and beside Sb. In our tests it moved some heavy elements' by next to nothing, and Bi's in Bi₂Se₃ by over half."], "caution": "Some of these results are doubtful; see the notes after them.", "structure": {"cell": {"a": 19.28, "b": 4.443, "c": 8.858, "beta": 102.55}, "sites": [["La", "4i", 0.1616, 0, 0.0744], ["La", "4i", 0.1634, 0, 0.5886], ["La", "4i", 0.5021, 0, 0.7623], ["Si", "2a", 0, 0, 0], ["Sb", "4i", 0.3328, 0, 0.6655], ["Se", "2c", 0, 0, 0.5], ["Se", "4i", 0.3316, 0, 0.1661]], "relaxed_in": "r²SCAN+rVV10", "starting_structure": "a guess, made by putting other elements into a known structure and scaling its cell"}, "values": {"sites": {"La1": {"Vzz_1e21_V_per_m2": 1.25, "asymmetry": 0.78, "isotope": "139La", "quadrupole_coupling_size_MHz": 6.24, "highest_NQR_line_MHz": 1.25}, "La2": {"Vzz_1e21_V_per_m2": 1.06, "asymmetry": 0.52, "isotope": "139La", "quadrupole_coupling_size_MHz": 5.3, "highest_NQR_line_MHz": 1.1}, "La3": {"Vzz_1e21_V_per_m2": 1.69, "asymmetry": 0.62, "isotope": "139La", "quadrupole_coupling_size_MHz": 8.4, "highest_NQR_line_MHz": 1.73}, "Si": {"Vzz_1e21_V_per_m2": 0.36, "asymmetry": 0.77}, "Sb": {"Vzz_1e21_V_per_m2": 1.9, "asymmetry": 0.4, "Vzz_axis": "at 53° to its shortest bond (to La)", "isotope": "121Sb", "quadrupole_coupling_size_MHz": 25.0, "highest_NQR_line_MHz": 7.27}, "Se1": {"Vzz_1e21_V_per_m2": -2.93, "asymmetry": 0.39}, "Se2": {"Vzz_1e21_V_per_m2": -2.35, "asymmetry": 0.46}}}, "ground_state": {"method": "r²SCAN+rVV10", "program": "dft", "energy_above_hull_meV_per_atom": 27, "magnetic_order": "none"}, "notes_on_the_results": {"notes": ["At Sb, a coarser mesh of k-points changes the gradient by 7%.", "By Löwdin's projections, Sb's p orbital along the axis of Vzz holds 1.30 electrons, and the two across it 1.29 each on average. These counts move charge from anions to cations, so they compare only between sites with like neighbours, and to about 0.03 electron. In our tests an imbalance of under 0.2 electron followed the gradient poorly.", "At La1, La2, La3, Si, Se1 and Se2, a coarser mesh of k-points may change the gradient by up to a quarter, or by 0.04 × 10²¹ V/m² where it is small."]}, "run_times": {"this_property": ["r²SCAN+rVV10 single point with electric field gradients, 2 runs (12 atoms): 10 s (270 k-points) and 23 s (588 k-points) on 16 vCPUs (AMD EPYC).", "r²SCAN+rVV10 single point (12 atoms, 270 k-points): 27 s on 16 vCPUs (AMD EPYC).", "Together these used 16 vCPU-minutes."]}}